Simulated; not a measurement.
{"material": "amorphous Si₇₀La₁₃Zr₁₀P₇ oxide", "family": "silicate glasses and oxynitrides", "design": {"base": "Si", "second": "La", "second_percent": 13, "third": "P", "third_percent": 7, "fourth": "Zr", "fourth_percent": 10, "nitrogen": 0}, "nominal_atomic_percent": {"La": 4.38, "O": 66.33, "P": 2.36, "Si": 23.57, "Zr": 3.37}, "method": "One cell of this glass, which learned potentials quenched from the melt and DFT then relaxed. One cell's values scatter about the glass's. Springs kept the hot anions from pairing. So fast a quench leaves more disorder than a real glass has, and the composition may really crystallise or unmix. VASP then calculated the cells in r²SCAN+rVV10 at one k-point, without spin. A learned potential proposes how the ions follow a strain or a field, and directions in which it slides are pinned. That can leave one cell's modulus a fifth too high. The moduli are Voigt's averages, an upper bound. Neighbours are counted within 1.32 times the cation's usual distance to its three nearest anions, and their means are over the cations. The mean bond length averages each kind of bond's median. The formation energy is from the elements' crystals and molecules, with no correction. The electrons' responses are plain r²SCAN's. The spectrum is of independent electrons on a finer mesh, with the empty bands raised by HSE06's shift. Tauc's line is fitted where α is 30,000 to 200,000 per cm, and no gap is given where it ends well below the cells' lowest transitions. The index is at 633 nm, from ε∞ in a finite field, with that spectrum's dispersion.", "check_against_measurements": {"summary": "Against measurements on dense films and bulk glasses of oxides and oxynitrides, this method's mean error, and its root-mean-square error in a change, were: density 1% low and 5% (45 cases); Young's modulus 18% low and 21% (29 cases); index 1% high and 3% (34 cases); dielectric constant κ 3% low and 37% (76 cases); Tauc gap 13% low and 23% (31 cases, and 1 with no value). Over amorphous materials of all sorts, they were 1% high and 2% for 50 bond lengths, and 1% high and 13% for 53 coordination numbers. No formation energy or thermal conductivity was compared.", "properties": {"density": {"bar": "met", "least_change_taken_as_resolved": "12%"}, "Young's modulus": {"bar": "missed, with an error in a change of 21% (23% among films), against a bar of 11% and 64% for predicting no change", "least_change_taken_as_resolved": "26%"}, "refractive index": {"bar": "missed, with an error in a change of 4.1% among films, against a bar of 3.5% and 19% for predicting no change", "least_change_taken_as_resolved": "7%"}, "dielectric constant κ": {"bar": "missed, with an error in a change of 37% (45% among films), against a bar of 15% and 90% for predicting no change", "least_change_taken_as_resolved": "45%"}, "Tauc gap": {"bar": "missed, with an error in a change of 23%, against a bar of 9% and 39% for predicting no change", "least_change_taken_as_resolved": "26%"}, "mean bond length": {"bar": "missed, with an error in a change of 2.7% among films, against a bar of 2% and 22% for predicting no change", "least_change_taken_as_resolved": "4%"}, "mean coordination number": {"bar": "missed, with an error in a change of 13% (15% among films), against a bar of 10% and 69% for predicting no change", "least_change_taken_as_resolved": "17%"}}}, "atoms_in_the_cell": {"La": 4, "O": 65, "P": 2, "Si": 24, "Zr": 3}, "density_g_per_cm3": 2.861, "youngs_modulus_gpa": 50.255, "mean_coordination": 4.303, "mean_bond_length_angstrom": 1.795, "formation_energy_ev_per_atom": -3.091, "static_dielectric_constant": 5.636, "refractive_index": 1.562, "tauc_gap_ev": 6.461, "bulk_modulus_gpa": 31.466, "shear_modulus_gpa": 20.366, "electronic_dielectric_constant": 2.407, "hse06_gap_between_levels_at_gamma_ev": 6.304, "failures": [], "structure_from_the_learned_potential": {"cubic_cell_side_angstrom": 11.439, "positions_angstrom": {"La": [[9.482, 0.301, 0.393], [0.25, 8.517, 7.1], [0.421, 0.335, 8.656], [0.148, 7.049, 2.829]], "O": [[3.715, 8.092, 8.976], [7.056, 11.286, 9.831], [5.24, 4.687, 11.055], [0.237, 0.103, 11.09], [7.98, 1.787, 8.396], [6.013, 3.516, 5.29], [4.464, 10.556, 9.486], [9.441, 6.974, 3.754], [11.303, 10.887, 6.519], [6.161, 9.108, 10.977], [10.956, 4.546, 10.757], [4.452, 9.597, 7.036], [2.097, 10.066, 8.22], [5.364, 0.111, 0.314], [1.839, 2.892, 2.889], [9.898, 6.244, 1.051], [10.869, 9.537, 9.157], [7.893, 5.458, 2.44], [3.033, 6.88, 3.811], [1.576, 6.629, 8.717], [6.944, 9.402, 6.2], [6.138, 0.192, 7.345], [6.984, 7.495, 3.582], [1.79, 8.442, 10.7], [1.244, 4.301, 7.488], [9.485, 1.329, 2.326], [6.432, 6.986, 9.363], [5.356, 5.412, 3.646], [3.494, 1.962, 0.961], [10.019, 1.375, 4.972], [3.747, 5.2, 8.0], [9.131, 10.381, 5.143], [2.076, 1.89, 7.617], [2.595, 10.451, 4.294], [0.698, 8.553, 4.736], [10.778, 3.383, 3.519], [1.146, 5.121, 4.172], [10.454, 9.253, 0.311], [3.491, 4.519, 5.166], [8.422, 4.361, 0.058], [4.417, 3.007, 3.215], [4.657, 9.191, 3.243], [3.276, 6.102, 10.561], [10.67, 7.092, 10.156], [2.851, 10.855, 0.626], [4.625, 6.794, 1.186], [9.072, 4.094, 8.992], [7.81, 5.477, 4.895], [1.126, 9.264, 2.325], [8.231, 3.011, 3.953], [3.224, 4.529, 1.372], [9.457, 8.381, 6.831], [0.923, 6.369, 0.782], [1.118, 2.825, 5.471], [11.102, 2.37, 7.521], [8.515, 8.6, 10.029], [0.019, 10.984, 3.895], [6.527, 4.015, 8.378], [9.743, 2.154, 10.684], [8.348, 3.573, 6.522], [7.458, 6.907, 0.313], [8.585, 10.758, 7.715], [2.078, 6.424, 6.267], [4.272, 0.281, 2.699], [5.119, 11.062, 5.023]], "P": [[8.046, 6.423, 3.686], [1.023, 2.803, 7.052]], "Si": [[2.557, 7.361, 9.842], [8.363, 5.722, 0.906], [4.151, 10.585, 3.825], [11.092, 6.05, 11.331], [10.129, 8.638, 10.263], [0.858, 3.492, 4.012], [3.251, 3.078, 2.094], [7.136, 7.892, 10.492], [3.626, 9.639, 8.424], [7.439, 0.293, 8.295], [5.718, 10.598, 10.497], [4.841, 4.085, 4.336], [4.087, 5.496, 0.413], [7.591, 3.861, 5.151], [2.245, 5.564, 7.658], [9.612, 2.211, 3.644], [10.485, 11.28, 5.178], [2.528, 5.78, 4.836], [5.678, 10.407, 6.377], [9.574, 3.719, 10.483], [8.545, 9.636, 6.477], [1.164, 9.836, 3.867], [7.974, 3.365, 8.071], [3.983, 0.417, 1.125]], "Zr": [[5.359, 5.332, 9.182], [4.945, 7.263, 3.041], [1.12, 9.924, 0.376]]}}, "structure_relaxed_by_dft": {"cubic_cell_side_angstrom": 11.478, "positions_angstrom": {"La": [[9.552, 0.31, 0.416], [0.231, 8.539, 7.14], [0.478, 0.344, 8.69], [0.131, 7.09, 2.839]], "O": [[3.721, 8.09, 9.007], [7.063, 11.314, 9.852], [5.267, 4.738, 11.095], [0.266, 0.084, 11.13], [7.949, 1.811, 8.424], [6.031, 3.541, 5.285], [4.483, 10.552, 9.516], [9.463, 6.976, 3.757], [11.331, 10.928, 6.571], [6.189, 9.146, 11.035], [10.989, 4.565, 10.801], [4.488, 9.587, 7.066], [2.118, 10.076, 8.244], [5.357, 0.109, 0.298], [1.85, 2.906, 2.903], [9.926, 6.269, 1.052], [10.91, 9.574, 9.201], [7.917, 5.473, 2.439], [3.052, 6.916, 3.828], [1.575, 6.639, 8.74], [6.975, 9.447, 6.215], [6.136, 0.18, 7.373], [7.008, 7.509, 3.584], [1.793, 8.457, 10.725], [1.274, 4.298, 7.513], [9.532, 1.335, 2.356], [6.455, 7.035, 9.404], [5.367, 5.433, 3.627], [3.49, 1.956, 0.967], [10.062, 1.384, 5.005], [3.765, 5.239, 8.022], [9.175, 10.425, 5.165], [2.112, 1.893, 7.605], [2.609, 10.479, 4.3], [0.703, 8.586, 4.764], [10.821, 3.39, 3.536], [1.154, 5.148, 4.168], [10.501, 9.278, 0.318], [3.505, 4.541, 5.157], [8.453, 4.389, 0.044], [4.434, 3.021, 3.208], [4.668, 9.222, 3.242], [3.259, 6.105, 10.601], [10.699, 7.119, 10.197], [2.861, 10.869, 0.65], [4.605, 6.833, 1.182], [9.122, 4.09, 9.013], [7.826, 5.491, 4.894], [1.11, 9.302, 2.342], [8.273, 3.023, 3.978], [3.233, 4.537, 1.368], [9.484, 8.439, 6.871], [0.912, 6.402, 0.794], [1.119, 2.856, 5.488], [11.177, 2.367, 7.554], [8.548, 8.639, 10.087], [0.042, 11.031, 3.947], [6.565, 4.076, 8.413], [9.768, 2.164, 10.72], [8.363, 3.599, 6.547], [7.481, 6.937, 0.324], [8.598, 10.823, 7.733], [2.083, 6.432, 6.279], [4.293, 0.277, 2.708], [5.122, 11.08, 5.048]], "P": [[8.065, 6.433, 3.687], [1.05, 2.806, 7.065]], "Si": [[2.555, 7.366, 9.872], [8.388, 5.744, 0.906], [4.166, 10.617, 3.835], [11.122, 6.073, 11.375], [10.165, 8.67, 10.306], [0.865, 3.513, 4.021], [3.258, 3.085, 2.094], [7.164, 7.929, 10.544], [3.649, 9.636, 8.449], [7.439, 0.305, 8.32], [5.733, 10.625, 10.533], [4.858, 4.104, 4.326], [4.089, 5.521, 0.415], [7.614, 3.876, 5.165], [2.255, 5.579, 7.677], [9.654, 2.223, 3.675], [10.53, 11.328, 5.217], [2.539, 5.805, 4.838], [5.693, 10.431, 6.4], [9.607, 3.734, 10.516], [8.573, 9.692, 6.503], [1.174, 9.868, 3.89], [7.997, 3.39, 8.099], [3.989, 0.411, 1.135]], "Zr": [[5.38, 5.376, 9.217], [4.96, 7.295, 3.039], [1.137, 9.933, 0.381]]}}, "run_times": ["melt and quench on the learned potential PET-MAD-S 1.6 (with VASP's single points, to correct its pressure), 6 runs (98 to 101 atoms): 7,272 to 8,296 s each on 4 vCPUs (AMD EPYC).", "r²SCAN+rVV10 relaxation in VASP, 6 runs (98 to 101 atoms): 253 to 1,716 s each on 16 vCPUs (AMD EPYC, Intel Xeon).", "r²SCAN response to a field in VASP, 4 runs (98 to 101 atoms): 1,980 to 3,247 s each on 16 vCPUs (AMD EPYC).", "r²SCAN response to a field in VASP (again, by damped steps, as the Born charges had missed their sum rule), 2 runs (98 to 101 atoms): 2,597 to 2,627 s each on 16 vCPUs (AMD EPYC).", "r²SCAN+rVV10 force constants in VASP, 4 runs (98 to 101 atoms): 739 to 977 s each on 16 vCPUs (AMD EPYC, Intel Xeon).", "r²SCAN+rVV10 elastic constants in VASP, 5 runs (98 to 101 atoms): 1,084 to 1,891 s each on 16 vCPUs (AMD EPYC, Intel Xeon).", "HSE06 levels in VASP, 4 runs (98 to 101 atoms): 201 to 269 s each on 16 vCPUs (AMD EPYC).", "r²SCAN optical spectrum in VASP, 4 runs (98 to 101 atoms): 858 to 1,081 s each on 16 vCPUs (AMD EPYC, Intel Xeon)."]}